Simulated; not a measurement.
{"material": "amorphous Zr₀.₆Ti₀.₄O₁.₂₂N₀.₅₂ on GaN", "family": "amorphous insulators on GaN and silicon carbide", "design": {"channel": "GaN", "host": "Zr", "guest": "Ti", "share": 0.4, "nitrogen": 0.3}, "what": "one cell of amorphous Zr₀.₆Ti₀.₄O₁.₂₂N₀.₅₂", "formula": "Ti15Zr23N20O46", "method": "Quenched from the melt with the learned potential PET-MAD, which also gave the vibrations, and relaxed with its cell in r²SCAN (our DFT code). The gap with vibrations is from one snapshot, so its difference from the gap at rest is noisy. A gap is at Γ. It passes over one filled level for every 20 anions, and up to as many empty ones that are spread over fewer than ten atoms. The optical permittivity is from r²SCAN in VASP.", "check_against_measurements": {"summary": "Barriers for holes were compared with 18 photoemission values from three groups, mostly of simple oxides on GaN. A change of insulator within one group's values was 0.63 eV off, against 1.03 eV for predicting no change, but among the metal oxides alone it was hardly better than predicting no change. Barriers for electrons failed the same check (1.6 eV off, no better than no change), and oxynitrides, the interface's own dipole and the other properties are unchecked.", "properties": {"barrier for holes": {"bar": "missed, with an error in a change of 0.63 eV, where 0.5 was allowed and predicting no change gives 1.03", "least_change_taken_as_resolved": "0.65 eV"}}, "failed": {"barrier for electrons": "an error in a change of 1.63 eV, against a bar of 0.50 and 1.60 for predicting no change"}}, "known_limit": "Against 12 measured cases on GaN and SiC, ten of this method's conduction edges were within about 0.8 eV, as often high as low. MgO's was about 3 eV too low, and that of an oxide of Al and Ti 1.5 eV too high. So a change in the barrier for electrons between insulators was no better than predicting none.", "caveats": ["By our own rule, a cell is partly crystallised if its cations' strongest Bragg peak is over half a perfect crystal's. Glassy ones have 0.15 to 0.4 of it, and some lie between.", "The hybrid's gaps of these glasses can miss those of real films by about 2 eV either way. Silica's is 9.9 eV against a measured 8.9 (Afanas'ev and Stesmans, 2000), and MgO's barriers on GaN are 2.3 eV for holes and 0.1 for electrons, against a measured 1.2 and 2.8 (Supardan and colleagues, 2019)."], "quench_ps": 13.8, "partly_crystallised": false, "density_g_cm3": 4.755, "optical_permittivity_zz": 5.638, "gap_ev": {"r2scan": 2.835, "hse06": 3.63, "dielectric_dependent_pbe0": 3.786, "dielectric_dependent_pbe0_with_vibrations": 3.616}, "cations": {"Ti": {"anions_around": 5.267, "median_bond_angstrom": 1.948}, "Zr": {"anions_around": 6.478, "median_bond_angstrom": 2.176}}, "largest_force_left_ev_angstrom": 0.058, "structure_from_learned_potential": {"lattice_angstrom": [[11.013, 0.0, 0.0], [0.0, 11.013, 0.0], [0.0, 0.0, 11.013]], "sites_fractional": [["O", 0.8705, 0.9919, 0.6975], ["Ti", 0.0712, 0.4716, 0.0062], ["Zr", 0.2939, 0.3378, 0.1186], ["Ti", 0.3988, 0.2477, 0.6412], ["O", 0.6162, 0.7494, 0.1612], ["O", 0.8172, 0.4745, 0.7107], ["O", 0.1637, 0.7122, 0.288], ["Ti", 0.7204, 0.0754, 0.9418], ["Ti", 0.9514, 0.5233, 0.5501], ["Zr", 0.3151, 0.6253, 0.9955], ["O", 0.9094, 0.879, 0.46], ["N", 0.1396, 0.5972, 0.899], ["Ti", 0.4729, 0.0025, 0.7566], ["Zr", 0.7947, 0.5903, 0.8601], ["O", 0.5574, 0.0802, 0.3394], ["O", 0.0865, 0.6372, 0.6273], ["O", 0.2486, 0.3885, 0.3033], ["O", 0.1357, 0.8223, 0.4832], ["Zr", 0.481, 0.6644, 0.7478], ["O", 0.9852, 0.7792, 0.0946], ["Zr", 0.4903, 0.8581, 0.0613], ["Ti", 0.7312, 0.0677, 0.6226], ["O", 0.2459, 0.7979, 0.9973], ["O", 0.574, 0.5471, 0.6554], ["N", 0.6995, 0.8851, 0.5924], ["Zr", 0.5076, 0.6906, 0.3316], ["O", 0.5275, 0.3161, 0.7274], ["Zr", 0.6108, 0.5674, 0.0856], ["O", 0.3606, 0.5636, 0.4162], ["Zr", 0.6731, 0.3998, 0.6177], ["N", 0.3866, 0.7992, 0.4328], ["O", 0.8466, 0.7335, 0.2757], ["Zr", 0.5073, 0.9457, 0.481], ["N", 0.271, 0.3472, 0.6844], ["O", 0.4837, 0.6993, 0.9537], ["N", 0.202, 0.1741, 0.1709], ["N", 0.0358, 0.408, 0.6615], ["Ti", 0.6582, 0.2003, 0.3806], ["O", 0.8134, 0.4407, 0.4783], ["O", 0.7632, 0.2405, 0.689], ["N", 0.018, 0.5116, 0.1707], ["Zr", 0.0087, 0.8332, 0.3125], ["Zr", 0.9047, 0.3179, 0.7873], ["O", 0.1252, 0.9698, 0.2696], ["O", 0.6352, 0.2239, 0.9988], ["N", 0.8954, 0.7402, 0.7859], ["Ti", 0.1438, 0.5372, 0.2783], ["O", 0.3781, 0.2712, 0.4769], ["O", 0.553, 0.0922, 0.5976], ["Ti", 0.7605, 0.7872, 0.4687], ["O", 0.1269, 0.2063, 0.4751], ["N", 0.3996, 0.2127, 0.0072], ["Zr", 0.0254, 0.1004, 0.1545], ["N", 0.9115, 0.4371, 0.9414], ["O", 0.6472, 0.0233, 0.7997], ["N", 0.8613, 0.177, 0.9298], ["O", 0.0933, 0.0294, 0.9975], ["N", 0.5351, 0.5102, 0.2648], ["N", 0.7615, 0.4835, 0.1877], ["Ti", 0.1284, 0.2735, 0.6283], ["N", 0.0861, 0.8914, 0.7802], ["N", 0.6578, 0.4623, 0.9344], ["O", 0.8698, 0.6751, 0.5486], ["O", 0.6175, 0.8467, 0.3739], ["O", 0.8977, 0.9687, 0.2087], ["Zr", 0.5086, 0.3573, 0.9111], ["Zr", 0.8011, 0.3223, 0.0667], ["Zr", 0.7871, 0.8514, 0.1123], ["Zr", 0.0759, 0.7777, 0.9311], ["N", 0.6425, 0.9849, 0.0746], ["O", 0.8325, 0.93, 0.9332], ["Ti", 0.4305, 0.4131, 0.3654], ["Zr", 0.0086, 0.8073, 0.6251], ["O", 0.4639, 0.8672, 0.6718], ["Ti", 0.8791, 0.6094, 0.1595], ["O", 0.4411, 0.4627, 0.0483], ["Ti", 0.6929, 0.4816, 0.3497], ["O", 0.6576, 0.7278, 0.8043], ["N", 0.7845, 0.6699, 0.0302], ["O", 0.3392, 0.0238, 0.4038], ["Ti", 0.7684, 0.8471, 0.771], ["O", 0.6673, 0.6312, 0.4223], ["O", 0.3478, 0.1071, 0.7176], ["Zr", 0.9875, 0.0372, 0.8371], ["N", 0.5955, 0.357, 0.4427], ["O", 0.4296, 0.2712, 0.2469], ["O", 0.2339, 0.5239, 0.1204], ["O", 0.0559, 0.5246, 0.4217], ["O", 0.4222, 0.9609, 0.9107], ["O", 0.3768, 0.5278, 0.836], ["Zr", 0.5326, 0.1411, 0.1481], ["O", 0.7722, 0.1243, 0.4738], ["O", 0.3904, 0.7459, 0.1866], ["O", 0.1635, 0.3416, 0.979], ["Zr", 0.2062, 0.5274, 0.7281], ["Zr", 0.2859, 0.0668, 0.0173], ["Ti", 0.2613, 0.6951, 0.4987], ["N", 0.3883, 0.991, 0.1528], ["N", 0.3188, 0.6625, 0.6489], ["O", 0.0437, 0.1868, 0.7487], ["Zr", 0.2895, 0.8803, 0.2855], ["O", 0.9336, 0.2522, 0.1649], ["O", 0.6903, 0.2378, 0.2241], ["Zr", 0.2595, 0.1833, 0.3571]]}, "structure_after_r2scan": {"lattice_angstrom": [[11.09, -0.004, -0.159], [-0.004, 10.891, 0.124], [-0.159, 0.124, 11.083]], "sites_fractional": [["O", 0.8632, 0.9976, 0.6997], ["Ti", 0.0728, 0.4745, 0.009], ["Zr", 0.2948, 0.3375, 0.1193], ["Ti", 0.3958, 0.2516, 0.6406], ["O", 0.6177, 0.7486, 0.1621], ["O", 0.8157, 0.4772, 0.7136], ["O", 0.1704, 0.7129, 0.2908], ["Ti", 0.7161, 0.0777, 0.9409], ["Ti", 0.9553, 0.5262, 0.5494], ["Zr", 0.3175, 0.6266, 0.9983], ["O", 0.909, 0.8846, 0.4626], ["N", 0.1436, 0.5986, 0.9021], ["Ti", 0.4704, 0.9997, 0.7521], ["Zr", 0.7927, 0.5923, 0.8613], ["O", 0.5595, 0.0819, 0.339], ["O", 0.0654, 0.631, 0.6511], ["O", 0.248, 0.3827, 0.3032], ["O", 0.1283, 0.8047, 0.4897], ["Zr", 0.4759, 0.6656, 0.7445], ["O", 0.9824, 0.7732, 0.0862], ["Zr", 0.4936, 0.8587, 0.0577], ["Ti", 0.7283, 0.0779, 0.626], ["O", 0.2467, 0.8016, 0.0019], ["O", 0.5696, 0.5509, 0.6532], ["N", 0.6974, 0.8819, 0.5928], ["Zr", 0.5105, 0.6893, 0.3278], ["O", 0.5261, 0.318, 0.7257], ["Zr", 0.6144, 0.5678, 0.0862], ["O", 0.365, 0.5607, 0.4083], ["Zr", 0.6716, 0.4058, 0.6187], ["N", 0.3882, 0.7991, 0.4261], ["O", 0.8559, 0.7296, 0.2742], ["Zr", 0.5091, 0.9457, 0.4769], ["N", 0.267, 0.3445, 0.687], ["O", 0.4818, 0.7031, 0.9501], ["N", 0.205, 0.17, 0.1707], ["N", 0.0318, 0.4013, 0.6588], ["Ti", 0.6609, 0.2026, 0.3787], ["O", 0.8154, 0.4412, 0.4814], ["O", 0.7605, 0.2426, 0.6924], ["N", 0.0232, 0.5101, 0.1733], ["Zr", 0.0114, 0.831, 0.3247], ["Zr", 0.9069, 0.3216, 0.7911], ["O", 0.1265, 0.9652, 0.2712], ["O", 0.6341, 0.2244, 0.9981], ["N", 0.8874, 0.7453, 0.7891], ["Ti", 0.1491, 0.5344, 0.2808], ["O", 0.3807, 0.2716, 0.4765], ["O", 0.5524, 0.0892, 0.5971], ["Ti", 0.7588, 0.7922, 0.4695], ["O", 0.131, 0.1981, 0.4818], ["N", 0.3987, 0.2158, 0.0062], ["Zr", 0.0283, 0.0978, 0.1511], ["N", 0.913, 0.4394, 0.943], ["O", 0.6432, 0.022, 0.7987], ["N", 0.8604, 0.1791, 0.9342], ["O", 0.0949, 0.0272, 0.9966], ["N", 0.5394, 0.5096, 0.2625], ["N", 0.766, 0.4834, 0.1902], ["Ti", 0.1249, 0.2663, 0.6324], ["N", 0.0812, 0.8925, 0.781], ["N", 0.6545, 0.4639, 0.9348], ["O", 0.868, 0.6767, 0.5465], ["O", 0.6171, 0.8497, 0.3717], ["O", 0.9031, 0.9645, 0.208], ["Zr", 0.5028, 0.3645, 0.9082], ["Zr", 0.8028, 0.3194, 0.0696], ["Zr", 0.7912, 0.8515, 0.1103], ["Zr", 0.0783, 0.7782, 0.9331], ["N", 0.6438, 0.9866, 0.0742], ["O", 0.8277, 0.9333, 0.9342], ["Ti", 0.4381, 0.4109, 0.3612], ["Zr", 0.0026, 0.8063, 0.629], ["O", 0.4602, 0.8617, 0.6703], ["Ti", 0.8837, 0.6085, 0.1592], ["O", 0.4412, 0.4647, 0.0491], ["Ti", 0.6984, 0.4822, 0.3496], ["O", 0.6528, 0.7267, 0.804], ["N", 0.7808, 0.6696, 0.0308], ["O", 0.3426, 0.0232, 0.3939], ["Ti", 0.7594, 0.8491, 0.7683], ["O", 0.6706, 0.6319, 0.4195], ["O", 0.3469, 0.1048, 0.709], ["Zr", 0.9804, 0.0349, 0.8412], ["N", 0.5992, 0.3571, 0.4426], ["O", 0.4327, 0.273, 0.2458], ["O", 0.2372, 0.525, 0.1243], ["O", 0.0652, 0.5335, 0.427], ["O", 0.4207, 0.9647, 0.9067], ["O", 0.3749, 0.5275, 0.8366], ["Zr", 0.5345, 0.1425, 0.1459], ["O", 0.7727, 0.1279, 0.4777], ["O", 0.3936, 0.743, 0.1814], ["O", 0.1618, 0.3431, 0.9803], ["Zr", 0.2021, 0.5246, 0.731], ["Zr", 0.2871, 0.0683, 0.0122], ["Ti", 0.2677, 0.6931, 0.4856], ["N", 0.3941, 0.9908, 0.1467], ["N", 0.3102, 0.6527, 0.641], ["O", 0.0429, 0.1857, 0.7582], ["Zr", 0.2927, 0.8822, 0.2726], ["O", 0.9351, 0.2491, 0.1693], ["O", 0.6918, 0.2402, 0.2228], ["Zr", 0.2573, 0.185, 0.3605]]}, "run_times": ["r²SCAN and HSE06 on the channel's crystal in our DFT code (4 atoms): 11 s on 16 vCPUs (Intel Xeon).", "melt, quench and vibrations of the glass with PET-MAD, 6 runs (104 atoms): 2,060 to 2,175 s each on 4 vCPUs (AMD EPYC).", "r²SCAN relaxation of the glass in our DFT code, 6 runs (104 atoms): 117 to 551 s each on 16 vCPUs (AMD EPYC, Intel Xeon).", "levels of the glass in our DFT code, once with HSE06 and twice with dielectric-dependent PBE0, 6 runs (104 atoms): 283 to 658 s each on 16 vCPUs (AMD EPYC, Intel Xeon).", "melt and quench of the insulator on the channel with PET-MAD, 10 runs (285 atoms): 1,115 to 1,453 s each on 16 vCPUs (AMD EPYC, Intel Xeon).", "r²SCAN relaxation of the stack in our DFT code, 10 runs (375 atoms): 290 to 982 s each on 16 vCPUs (AMD EPYC, Intel Xeon)."]}